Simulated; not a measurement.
{"formula": "MnHC2O3", "space_group": "P2_1/c", "property": "lattice thermal conductivity", "of": {"temperature_K": 300}, "method": {"name": "the phonons' Boltzmann equation with three-phonon, four-phonon and isotope scattering but none by spins, and wave-like tunnelling between branches, on forces from r²SCAN", "program": "The DFT code, and phono3py 4.13, with our own scripts for the force constants, the four-phonon rates and the isotopes' scattering", "known_error": "In our test of r²SCAN near 300 K on 7 crystals with such strongly damped phonons, it was typically a factor of 1.4 from the measured value, and mostly too low. None of those was a metal or a magnet, or held hydrogen. Our first tests had four-phonon rates from the quartic constants alone. With this record's method, on r²SCAN's or r²SCAN+rVV10's forces from the DFT code, 68 crystals' conductivities near 300 K lay a median of 12% above their measured values, and missed them by a factor of 1.3 on average. Most of those have no molecular ion."}, "notes": ["The conductivity is a mean over directions, for the perfect lattice as it is at 0 K, whether or not that survives to this temperature.", "The force constants were fitted to the forces in 36 randomly displaced supercells, with Born charges found by perturbation theory with PBEsol+U, on the crystal as relaxed in that, with a U of 3.9 eV on Mn.", "The strongest bonds set the cubic forces' share, which says little of a loosely held atom.", "The carriers' medians are weighted by the heat that each mode carries, and that of the free path needn't be the product of the other two. These medians follow whichever modes still carry the heat, so more scattering can raise them.", "Branches are counted from the lowest at each wavevector.", "The phonons' mesh has 165 wavevectors, and a listed mode's share of the heat is that of all its equivalent wavevectors together. The modes nearest Γ also stand for the longer waves that the mesh misses, so their shares, and those of the lowest frequencies, depend on the mesh.", "Tunnelling between branches is in the conductivity, and is left out of the shares of the heat and of the medians.", "Hydrogen's zero-point motion is large, and its effect on the force constants is left out. In our test, r²SCAN gave LiH 1.5 times its measured conductivity, and NaH 3 times a pressed pellet's.", "An element's sites are numbered in the order in which the structure lists them.", "The heat capacity and the diffusivity too are the vibrations' alone.", "Wavevectors q are in the reciprocal axes of the conventional cell.", "The remaining notes are on the crystal's structure and ground state.", "r²SCAN can choose the wrong magnetic order, or give one to a crystal that really has none."], "caution": "Some of these results are doubtful; see the notes after them.", "values": {"conductivity_W_per_m_K": 2.2, "conductivity_by_axis_W_per_m_K": {"a": 2.2, "b": 1.8, "c": 2.3}, "principal_conductivities_W_per_m_K": [1.8, 1.9, 2.8], "isotopically_pure_conductivity_W_per_m_K": 2.2, "conductivity_in_100_nm_grains_W_per_m_K": 1.8, "conductivity_by_axis_within_one_100_nm_grain_W_per_m_K": {"a": 1.9, "b": 1.6, "c": 1.7}, "frequency_below_which_heat_is_carried_in_100_nm_grains_cm-1": {"50%": 63, "90%": 167}, "percent_of_heat_by_the_lowest_three_branches_in_100_nm_grains": 55, "lattice_thermal_diffusivity_mm2_per_s": 0.93, "isochoric_heat_capacity_MJ_per_m3_K": 2.33, "heat_carriers": {"median_free_path_nm": 16, "median_speed_km_per_s": 2.7, "median_lifetime_ps": 5.0, "percent_of_heat_capacity_that_carries_half_the_heat": 0.71}, "frequency_below_which_heat_is_carried_cm-1": {"50%": 49, "90%": 145}, "percent_of_heat_by_frequency_cm-1": {"0 to 50": 50, "50 to 100": 33, "100 to 150": 8, "150 to 200": 3, "200 to 250": 1, "250 to 300": 1, "over 300": 4}, "percent_of_heat_by_branch": {"1": 21, "2": 29, "3": 10, "4": 10, "5": 11, "6": 2, "7 to 84": 17}, "modes_that_carry_the_most_heat": [{"branch": 2, "at": "q = (1/11, 0, −1/5)", "equivalent_wavevectors": 2, "frequency_cm-1": 28, "speed_km_per_s": 4.6, "lifetime_ps": 25, "percent_of_heat": 8.3}, {"branch": 2, "at": "q = (0, 0, 1/5)", "equivalent_wavevectors": 2, "frequency_cm-1": 24, "speed_km_per_s": 3.0, "lifetime_ps": 40, "percent_of_heat": 4.9}, {"branch": 4, "at": "q = (0, 0, 1/5)", "equivalent_wavevectors": 2, "frequency_cm-1": 47, "speed_km_per_s": 5.6, "lifetime_ps": 10, "percent_of_heat": 4.3}, {"branch": 1, "at": "q = (1/11, 0, 0)", "equivalent_wavevectors": 2, "frequency_cm-1": 22, "speed_km_per_s": 4.0, "lifetime_ps": 13, "percent_of_heat": 3.5}, {"branch": 5, "at": "q = (0, 1/3, 0)", "equivalent_wavevectors": 2, "frequency_cm-1": 68, "speed_km_per_s": 5.3, "lifetime_ps": 5.4, "percent_of_heat": 3.5}, {"branch": 5, "at": "q = (0, 1/3, 1/5)", "equivalent_wavevectors": 4, "frequency_cm-1": 75, "speed_km_per_s": 4.2, "lifetime_ps": 4.6, "percent_of_heat": 2.7}, {"branch": 3, "at": "q = (1/11, 0, 0)", "equivalent_wavevectors": 2, "frequency_cm-1": 48, "speed_km_per_s": 5.0, "lifetime_ps": 5.9, "percent_of_heat": 2.5}, {"branch": 2, "at": "q = (0, 1/3, 0)", "equivalent_wavevectors": 2, "frequency_cm-1": 31, "speed_km_per_s": 2.7, "lifetime_ps": 13, "percent_of_heat": 2.2}], "heat_capacity_weighted_anharmonic_linewidth_percent_of_frequency": 4.1, "cubic_forces_at_classical_thermal_displacements_percent_of_harmonic": 15, "four_phonon_percent_of_heat_carrying_phonons_scattering": 12, "tunnelling_percent_of_conductivity": 17}, "structure": {"cell": {"a": 3.365, "b": 10.214, "c": 8.686, "beta": 102.14}, "sites": [["Mn", "4e", 0.2025, 0.1159, 0.4202], ["H", "4e", 0.1407, 0.6422, 0.8314], ["C", "4e", 0.3517, 0.082, 0.9451], ["C", "4e", 0.4439, 0.5491, 0.3935], ["O", "4e", 0.1691, 0.1794, 0.8774], ["O", "4e", 0.2198, 0.5971, 0.9316], ["O", "4e", 0.3791, 0.6092, 0.2641]], "relaxed_in": "r²SCAN", "starting_structure": "a measured one from the Crystallography Open Database"}, "ground_state": {"method": "r²SCAN", "program": "dft", "energy_above_hull_meV_per_atom": 245, "magnetic_order": "antiferromagnetic"}, "notes_on_the_results": {"notes": ["The isotopes' scattering is by Tamura's formula, with each atom's density of modes from our own sum over 11,904 wavevectors, in place of phono3py's widths.", "The four-phonon rates are our own sum of the golden rule. Beside the quartic constants, their amplitude has the cubic ones in second order, which cancel much of the quartic term where stiff bonds swing.", "Resonances, which the three-phonon rates already count, are subtracted from the four-phonon ones, and a rate that then falls below zero is set to zero.", "The direction of the lowest principal value lies along b.", "The forces are those of the antiferromagnetic state that was calculated, at 0 K. Its spins then have less symmetry than the crystal, so the fit averages the force constants over their domains, and misses the harmonic forces by 0.8%. Heat that the spins carry is left out, and so is their scattering of phonons. That scattering would lower the lattice's part, above all where the spins are disordered. In our test at 300 K, MnF₂, MnO and MnTe, and NiO and Fe₂O₃ with a U, came out at 0.7 to 1.4 times their measured conductivities, but Cr₂O₃ at 3.4 times.", "The mean conductivity may not be converged, since in the relaxation-time approximation it changes by 18% between a coarser mesh of phonons and this one.", "The conductivity along b may not be converged, since the mesh of phonons has no more wavevectors along b than the coarser one that checks it.", "The value along c is rough, since in the relaxation-time approximation it changes by 51% between a coarser mesh of phonons and this one.", "The conductivity would be 15% higher without four-phonon scattering, and 1% lower in the relaxation-time approximation.", "Our own correction for the longest sound waves, which phono3py's mesh samples poorly, gives 16% of the conductivity.", "The grains' walls are taken to scatter every phonon. The conductivity in grains includes 0.38 W/(m K) of tunnelling, which was calculated again with the walls' scattering added to the modes' widths. The values by axis within one grain include tunnelling.", "Tunnelling isn't calculated again for the mean values without four-phonon scattering and with one isotope of each element, but is held at 0.38 W/(m K).", "By the fitted force constants, the lowest optical mode at Γ is 49 cm⁻¹, moving the atoms mostly along a, with 71% of its kinetic energy on Mn and 25% on O (19% on O2); and the lowest mode of the waves that double the cell, at q = (0, 0, 1/2), is 31 cm⁻¹, moving the atoms mostly along a, with 59% of its kinetic energy on Mn and 34% on O (16% on O2 and 12% on O3). Under 40 cm⁻¹ the fit can be off by tens of cm⁻¹, and can hide a weak instability. A mode can be low because its atoms are heavy, so these shares needn't show which atom is held most loosely.", "At 300 K its phonons are strongly damped. Heat then also shifts their frequencies, which is left out, and can change the value by a third or more.", "A separate calculation of its harmonic spectrum, by frozen waves, found no imaginary mode at its own wavevectors.", "The remaining notes are on the crystal's structure and ground state.", "Without a U, the gap in r²SCAN of a compound with moments on an open d shell can be several times too narrow."]}, "run_times": {"this_property": ["Drawing of randomly displaced supercells: 4 s on 4 vCPUs (AMD EPYC).", "r²SCAN single point, 40 runs (spin-polarised): from 31 s (168 atoms, 4 k-points) to 3.8 min (280 atoms, 2×2×2 k-mesh) on 16 vCPUs (AMD EPYC), summing to 60 min.", "PBEsol+U single point, 2 runs (56 atoms, spin-polarised): 11 s (18 k-points) and 32 s (90 k-points) on 16 vCPUs (AMD EPYC).", "PBEsol+U relaxation (56 atoms, 18 k-points, spin-polarised, 8 steps): 30 s on 16 vCPUs (AMD EPYC).", "PBEsol+U single point with band energies, 2 runs (56 atoms, 90 k-points, spin-polarised): 43 s (bands at 14 k-points) and 71 s (bands at 77 k-points) on 16 vCPUs (AMD EPYC).", "PBEsol+U DFPT permittivity and Born charges with their ground state (56 atoms, 32 k-points, further k-points of its own for the field's response, spin-polarised): 1.9 min on 16 vCPUs (AMD EPYC).", "phono3py and our own script, phonon Boltzmann transport with three-phonon scattering and randomly sampled four-phonon processes, after a fit of force constants to given forces (28 atoms, 165 three-phonon q-points): 42 min on 16 vCPUs (AMD EPYC).", "Together these used 28 vCPU-hours."]}}